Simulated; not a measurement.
{"reaction": "BiBr → Bi + Br", "what": "Loss of Br from bismuth monobromide as a radical, in the gas", "about": "Each species is calculated as one uncharged molecule in vacuum, in its lowest form found, whatever its form in a real solid, liquid or vapour. Molecules are chosen to fill series, and some have never been made.", "series": ["Loss of Br from MBr as a radical, in the gas", "Loss of X from BiX as a radical, in the gas", "Loss of Br from BiBrₙ as a radical, in the gas"], "method": {"program": "The DFT code, in Gaussian basis sets, with all electrons and scalar relativity (X2C).", "structures": "Shapes, conformers and spins were searched with the learned potential OrbMol-v2. The lowest few of each spin were then relaxed in PBE0-D3(BJ), which also gave the harmonic vibrations. That used x2c-TZVPPall on C and H, and the energies' basis on other atoms.", "energies": "Single points on those structures, each with a search for lower electronic states, in x2c-TZVPPall (quadruple zeta from K on) with added diffuse functions, and with no counterpoise correction. Open shells are unrestricted, and so is a singlet where that lowers it. Each species has the spin that is lowest in ωB97M-V, which is the main method. ωB97M(2) is a double hybrid.", "CCSD(T)": "On restricted Hartree–Fock orbitals, in x2c-TZVPPall, plus MP2's change on going to x2c-QZVPPall with added diffuse functions. Hf to Hg instead have cc-pwCVTZ-PP and cc-pwCVQZ-PP, with core potentials. The valence is correlated, with any shells just under it, and the rest is frozen. It isn't extrapolated to a complete basis.", "thermal_terms": "An ideal gas at 1 bar, of rigid rotors with PBE0-D3(BJ)'s unscaled harmonic vibrations. The entropy of modes under about 100 cm⁻¹ is damped by Grimme's formula. Only one conformer counts, so entropies and free energies of floppy molecules are rough. All the methods share these terms, and the spin–orbit shift.", "charges_and_bond_orders": "Intrinsic charges and spin populations come from the DFT code's own form of intrinsic atomic orbitals, and bond orders are Wiberg–Mayer indices in similar orbitals.", "spin_orbit_coupling": "Its shift is that of self-consistent two-component PBE0, in a triple-zeta basis with spin–orbit core potentials on heavy atoms. A light degenerate radical has its first-order lowering instead, and a free F, Cl or Br atom has its hydride's shift plus that lowering (an atom's from the DFT code's built-in PBE atom)."}, "check_against_measurements": "This reaction counts as unchecked, as the check had too few cases like it. On 36 measured main-group bond enthalpies (nearly all to H, halogens or alkyls, and none of them to Ga or In), ωB97M-V is off by a mean of 10 kJ/mol (3.1%), and passes the marks that were set beforehand.", "check_of_the_search": "Of 139 random reactions that were searched again, with 2.5 times the effort and other random starts, 0 of 263 species and 2 of 32 saddles came out over 4 kJ/mol lower. The largest fall in a barrier was 41 kJ/mol (13%). The reaction enthalpies moved by a mean of 0.1 kJ/mol (0.04%). That leaves out 1 whose repeat hadn't ended.", "doubts": ["BiBr has a degenerate ground state, whose spin–orbit lowering (about 33 kJ/mol to first order) is treated only roughly, and may be missed in part or wholly. Every method shares that error."], "products_less_reactants": {"enthalpy_at_298_K_kJ_per_mol": {"ωB97M-V": 244.4, "PBE0-D3(BJ)": 257.6, "r²SCAN-D4": 259.1, "ωB97M(2)": 247.7, "CCSD(T)": 239.4}, "agreement": "The 5 values agree on its sign. They span 20 kJ/mol, or 8% of ωB97M-V's.", "its_parts_kJ_per_mol": {"ωB97M-V electronic energy": 256.9, "spin–orbit shift": -13.5, "PBE0-D3(BJ) zero-point energy": -1.4, "heating to 298 K": 2.4}, "PBE0-D3(BJ)_entropy_at_298_K_J_per_mol_K": 96, "ωB97M-V_Gibbs_energy_at_1_bar_kJ_per_mol": {"298 K": 216, "500 K": 196, "700 K": 176}, "D3(BJ)_dispersion's_part_of_PBE0's_value_kJ_per_mol": 4.1}, "the_broken_bond_in_PBE0-D3(BJ)": {"ligand": "Br", "distances_Å": {"Bi–Br": 2.574}, "bond_order": 1.05, "relaxed_force_constant_N_per_m": 176, "ligand's_intrinsic_charge_e": -0.3, "ligand's_Bader_charge_e": -0.47, "electronic_energy_to_part_the_unrelaxed_fragments_kJ_per_mol": 269, "their_relaxation_afterwards_kJ_per_mol": {"the rest": 0, "the ligand": 0}}, "ceilings_on_the_rate": {"method": "A rough ceiling, as no path was searched: the equilibrium constant, times the rate at which the two products would rejoin if every collision of hard spheres 5 Å across did so, and at most kT/h. A barrier to rejoining, a change of spin or the need to line up makes the real rate lower, perhaps by powers of ten. It's the forward rate alone, in the high-pressure limit, so a small molecule at a reactor's pressure can be far slower, and a surface far faster. The rates aren't checked against measurements, and an error of 10 kJ/mol changes one 8-fold at 300 °C. The methods share their entropies, whose error can be tenfold too, and isn't in the spread.", "200 °C": {"log10_of_the_rate_per_s": {"ωB97M-V": -12.2, "PBE0-D3(BJ)": -13.7, "r²SCAN-D4": -13.9, "ωB97M(2)": -12.6, "CCSD(T)": -11.7}, "spread_across_methods_in_powers_of_ten": 2.2, "in_ωB97M-V": {"set_by": "the products' parting", "ΔH_kJ_per_mol": 245, "log10_of_the_prefactor_of_exp(−ΔH/RT)_per_s": 14.8}}, "300 °C": {"log10_of_the_rate_per_s": {"ωB97M-V": -7.6, "PBE0-D3(BJ)": -8.8, "r²SCAN-D4": -8.9, "ωB97M(2)": -7.9, "CCSD(T)": -7.1}, "spread_across_methods_in_powers_of_ten": 1.8, "in_ωB97M-V": {"set_by": "the products' parting", "ΔH_kJ_per_mol": 246, "log10_of_the_prefactor_of_exp(−ΔH/RT)_per_s": 14.8}}, "400 °C": {"log10_of_the_rate_per_s": {"ωB97M-V": -4.3, "PBE0-D3(BJ)": -5.3, "r²SCAN-D4": -5.4, "ωB97M(2)": -4.5, "CCSD(T)": -3.9}, "spread_across_methods_in_powers_of_ten": 1.5, "in_ωB97M-V": {"set_by": "the products' parting", "ΔH_kJ_per_mol": 246, "log10_of_the_prefactor_of_exp(−ΔH/RT)_per_s": 14.8}}}, "species": [{"species": "BiBr", "name": "bismuth monobromide", "formula": "BiBr", "spin": "triplet", "⟨S²⟩_in_ωB97M-V": 2.005, "spins_tried": ["singlet", "triplet"], "starts_relaxed": {"by the learned potential": 18, "by DFT, until clearly higher": 2}, "in_PBE0-D3(BJ)": {"bonds_to_the_centre": [{"ligand": "Br", "count": 1, "distances_Å": {"Bi–Br": 2.574}, "bond_order": 1.05, "relaxed_force_constant_N_per_m": 176, "ligand's_intrinsic_charge_e": -0.3}], "centre's_charge_e": {"intrinsic": 0.3, "Bader": 0.47}, "centre's_intrinsic_spin_population": 1.91, "dipole_moment_D": 2.63, "highest_filled_level_eV": -6.16, "orbital_gap_eV": 3.22, "zero_point_energy_kJ_per_mol": 1.4, "entropy_at_298_K_J_per_mol_K": 266, "strongest_harmonic_infrared_bands_[cm⁻¹,km/mol]": [[227, 19]], "atoms_Å": "Bi 0.000 0.000 0.000; Br -2.401 -0.679 0.632"}}, {"species": "Bi", "name": "bismuth atom", "formula": "Bi", "spin": "quartet", "⟨S²⟩_in_ωB97M-V": 3.753, "spins_tried": ["doublet", "quartet"], "electronic_energies_of_other_low_spins_over_this_one_kJ_per_mol": {"broken-symmetry doublet (a mixture of spins, with ⟨S²⟩ = 1.76 in ωB97M-V)": {"ωB97M-V": 48.9, "PBE0-D3(BJ)": 59.1, "r²SCAN-D4": 55.4, "ωB97M(2)": 59.0}}, "in_PBE0-D3(BJ)": {"centre's_intrinsic_spin_population": 3.0, "dipole_moment_D": 0.0, "highest_filled_level_eV": -6.21, "orbital_gap_eV": 3.74, "zero_point_energy_kJ_per_mol": 0.0, "entropy_at_298_K_J_per_mol_K": 187, "atoms_Å": "Bi 0.000 0.000 0.000"}}, {"species": "Br", "name": "bromine atom", "formula": "Br", "smiles": "[Br]", "spin": "doublet", "⟨S²⟩_in_ωB97M-V": 0.752}], "run_times": ["search over shapes, conformers and spins, with the learned potential OrbMol-v2 (2 atoms): 13 s on 4 vCPUs (AMD EPYC).", "PBE0-D3(BJ) relaxations and vibrations, in the DFT code, 3 runs (1 to 2 atoms): 7 to 169 s each on 4 vCPUs (AMD EPYC, Intel Xeon).", "single points in four functionals, with PBE0's charges and bond orders, in the DFT code, 4 runs (1 to 2 atoms): 11 to 40 s each on 4 vCPUs (AMD EPYC, Intel Xeon).", "PBE0 single points without and with spin–orbit coupling, in the DFT code, 3 runs (1 to 2 atoms): 3 to 16 s each on 4 vCPUs (AMD EPYC).", "CCSD(T) in a triple-zeta basis, and MP2 in a quadruple-zeta one, in the DFT code (2 atoms): 29 s on 8 vCPUs (AMD EPYC).", "CCSD(T) in a triple-zeta basis, and MP2 in a quadruple-zeta one, in the DFT code, 2 runs (1 atoms): 4 to 10 s each on 4 vCPUs (AMD EPYC).", "PBE0-D3(BJ) single points of the two unrelaxed fragments, in the DFT code (1 atoms): 6 s on 4 vCPUs (AMD EPYC)."]}